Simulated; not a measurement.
{"formula": "MgCo3P8O24", "space_group": "C2", "property": "effective masses", "method": {"name": "r²SCAN+U without spin–orbit coupling or phonons, as the bare bands' conductivity masses, averaged over each edge's carriers at 300 K", "program": "The DFT code and BoltzTraP2 26.3.1"}, "notes": ["A carrier's mass is the harmonic mean over directions.", "The distance to the next band is the least at one k-point, among the states within 0.1 eV of the edge.", "The moments are held in their order, which a real crystal may have lost at 300 K. Another order, even of nearly the same energy, can halve or double a heavy mass.", "Values are capped at 50 mₑ. A heavier mass is only rough, and the interpolation's noise can make it far too light.", "These masses can depend strongly on the U, and with the same U two codes differed by a quarter in one of our tests. Real carriers in such a crystal may hop as small polarons, which are left out.", "The remaining notes are on the crystal's structure and ground state.", "In our tests on oxides, the gap in r²SCAN with a U missed measured ones by 0.5 eV on average, and was about as often too wide as too narrow.", "r²SCAN+U can choose the wrong magnetic order, or give one to a crystal that really has none."], "caution": "Some of these results are doubtful; see the notes after them.", "values": {"electron_mass_mₑ": "over 50", "electron_masses_by_direction_mₑ": {"along [101]": "over 50", "along b": "over 50", "at 10° from [10−1]": "over 50"}, "electron_density_of_states_mass_mₑ": 21, "effective_density_of_conduction_states_at_300_K_per_cm3": 2.5e+21, "distance_to_the_next_conduction_band_of_its_spin_eV": 0.0, "hole_mass_mₑ": "over 50", "hole_masses_by_direction_mₑ": {"along c": "over 50", "along b": "over 50", "normal to the bc plane": "over 50"}, "hole_density_of_states_mass_mₑ": 18, "effective_density_of_valence_states_at_300_K_per_cm3": 2e+21, "distance_to_the_next_valence_band_of_its_spin_eV": 0.0}, "structure": {"cell": {"a": 11.792, "b": 8.285, "c": 10.01, "beta": 119.03}, "sites": [["Mg", "2a", 0, 0.0053, 0], ["Co", "2b", 0, 0.8988, 0.5], ["Co", "4c", 0.2494, 0.203, 0.2497], ["P", "4c", 0.0089, 0.6919, 0.2272], ["P", "4c", 0.0099, 0.2155, 0.7281], ["P", "4c", 0.1963, 0.4629, 0.4457], ["P", "4c", 0.1976, 0.4446, 0.9469], ["O", "4c", 0.0288, 0.834, 0.1539], ["O", "4c", 0.0312, 0.0748, 0.6544], ["O", "4c", 0.0462, 0.193, 0.1659], ["O", "4c", 0.0476, 0.7113, 0.6666], ["O", "4c", 0.0757, 0.346, 0.3997], ["O", "4c", 0.0773, 0.5623, 0.9013], ["O", "4c", 0.1438, 0.5989, 0.316], ["O", "4c", 0.1447, 0.309, 0.8171], ["O", "4c", 0.1993, 0.0329, 0.0716], ["O", "4c", 0.2016, 0.8726, 0.5733], ["O", "4c", 0.2332, 0.3763, 0.0979], ["O", "4c", 0.233, 0.5307, 0.5971]], "relaxed_in": "r²SCAN+U (U = 2.3 eV on Co)", "starting_structure": "a guess, made by putting other elements into another crystal's structure, and relaxing or resizing it with learned potentials"}, "ground_state": {"method": "r²SCAN+U", "program": "dft", "energy_above_hull_meV_per_atom": 0, "magnetic_order": "antiferromagnetic"}, "notes_on_the_results": {"notes": ["Electrons: 72 mₑ along [101], 910 along b and 3500 at 10° from [10−1], with a harmonic mean of 200. Their density-of-states mass, with all bands and valleys, is 21.2 mₑ. At the edge's own wavevector, the next band of its spin lies 0.04 eV higher. Among the states within 0.1 eV of the edge, that vertical distance falls to zero.", "Holes: 53 mₑ along c, 58 along b and 880 normal to the bc plane, with a harmonic mean of 80. Their density-of-states mass, with all bands and valleys, is 18.3 mₑ. At the edge's own wavevector, the next band of its spin lies 0.01 eV lower. Among the states within 0.1 eV of the edge, that vertical distance falls to zero.", "The magnetic cell is twice as large as the crystal's primitive cell. That folds the bands, so the next band can be the same one, brought from another wavevector."], "on_the_method": {"known_error": "We have no test on magnets or on bands as narrow as its electrons' and holes', whose masses depend strongly on the functional and the U, and whose real carriers often hop as small polarons."}}, "run_times": {"this_property": ["r²SCAN+U single point with band energies, 7 runs (72 atoms, 60 k-points, spin-polarised): from 92 s (bands at 1 k-point) to 11 min (bands at 160 k-points) on 16 vCPUs (AMD EPYC), summing to 42 min.", "BoltzTraP2, band interpolation and Boltzmann transport (72 atoms, 18 bands, 31 irreducible k-points): 5 s on 4 vCPUs (AMD EPYC).", "Together these used 11 vCPU-hours."]}}